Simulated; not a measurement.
{"formula": "Nd2Sn2O7", "space_group": "Fd-3m", "property": "electric field gradients and quadrupole couplings", "method": {"name": "r²SCAN", "program": "our DFT code", "known_error": "In our tests on 74 crystals, 83 quadrupole couplings of various elements lay typically 10% from the measured ones, and within 25% four times in five, though small ones can be far off."}, "notes": ["The gradients are for atoms at rest. Vzz is the tensor's principal value of largest size. A coupling is the size of eQVzz/h, for the isotope's tabulated quadrupole moment Q (Stone, IAEA, INDC(NDS)-0833, 2021). A site's number counts its element's sites in the structure's order.", "Spin–orbit coupling is left out, which can move the gradients at and beside Sn. In our tests it moved some heavy elements' by next to nothing, and Bi's in Bi₂Se₃ by over half.", "Any hyperfine field from the 4f moments of Nd is left out.", "The remaining notes are on the crystal's structure and ground state.", "Nd is calculated as trivalent, with its 4f electrons held in the core, so their moment and levels are left out. Its PAW file is pslibrary's, regenerated with an added f projector that was set by agreement with VASP.", "The gap in r²SCAN is usually too narrow, but the 4f levels that are left out, above all Pr's and Tb's, can really lie inside a wide gap, and make the real one narrower still.", "The ground state's values with spin–orbit coupling are our DFT code's without it, plus the changes that VASP finds in r²SCAN, since our DFT code can't add it with our PAW files that hold 4f electrons in the core."], "values": {"sites": {"Nd": {"Vzz_1e21_V_per_m2": null}, "Sn": {"Vzz_1e21_V_per_m2": 6.83, "asymmetry": 0.0}, "O1": {"Vzz_1e21_V_per_m2": 0.0}, "O2": {"Vzz_1e21_V_per_m2": -5.5, "asymmetry": 0.71, "Vzz_axis": "along ⟨110⟩", "isotope": "17O", "quadrupole_coupling_size_MHz": 3.4, "highest_NQR_line_MHz": 0.944}}}, "structure": {"origin_choice": 2, "cell": {"a": 10.616}, "sites": [["Nd", "16c", 0, 0, 0], ["Sn", "16d", 0.5, 0.5, 0.5], ["O", "8a", 0.125, 0.125, 0.125], ["O", "48f", 0.4175, 0.125, 0.125]], "relaxed_in": "r²SCAN", "starting_structure": "a calculated one from the Materials Project"}, "ground_state": {"method": "r²SCAN", "program": "our DFT code", "energy_above_hull_meV_per_atom": 0, "magnetic_order_without_4f_moments": "none"}, "notes_on_the_results": {"notes": ["In 10²¹ V/m², Vzz comes out as −18.6 (asymmetry 0.00) at Nd. That isn't given as a value, since the 4f electrons are frozen as a round shell, which leaves out their own gradient.", "By Löwdin's projections, O2's p orbital along the axis of Vzz holds 1.79 electrons, and the two across it 1.64 each on average. These counts move charge from anions to cations, so they compare only between sites with like neighbours, and to about 0.03 electron. In our tests an imbalance of under 0.2 electron followed the gradient poorly."]}, "run_times": {"this_property": ["Our DFT code, r²SCAN single point with electric field gradients (22 atoms, 5×5×5 k-mesh): 11 s on 4 vCPUs (AMD EPYC).", "Our DFT code, r²SCAN single point (22 atoms, 5×5×5 k-mesh): 14 s on 4 vCPUs (AMD EPYC).", "Together these used 1.7 vCPU-minutes."]}}